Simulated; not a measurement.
{"formula": "Rb2PuF7", "space_group": "C2/c", "property": "band gap", "method": {"name": "HSE06, without phonons or spin–orbit coupling", "program": "dft", "known_error": "We have no test on such magnets, and in our tests on four magnetic dioxides of actinides HSE06 missed the measured gap by 0.3 eV on average."}, "notes": ["The least direct gap is taken within one spin.", "Spin–orbit coupling, which is left out, splits a partly filled f shell, and may change this gap markedly.", "Coordinates of k are in the reciprocal axes of the conventional cell.", "The remaining notes are on the crystal's structure and ground state.", "A partly filled 5f shell has several states in r²SCAN, and a calculation can end in one that is up to 0.1 eV per atom above the lowest, with another gap and another ranking of the magnetic orders.", "r²SCAN puts the filled 5f levels of plutonium too high and the empty ones too low, so the real gap may be much wider than r²SCAN's, as it was by 1.5 to 2 eV in our tests of three dioxides.", "r²SCAN can choose the wrong magnetic order, or give one to a crystal that really has none."], "caution": "The crystal's structure or ground state is in some doubt; see the notes after the results.", "values": {"band_gap_eV": 3.24, "gap_type": "indirect, but nearly direct", "valence_top_at": "Γ", "conduction_bottom_at": "zone-boundary point k = (1, 0, 0)", "least_direct_gap_eV": 3.26, "least_direct_gap_at": "Γ", "band_gap_with_spin_orbit_eV": null}, "structure": {"cell": {"a": 14.293, "b": 6.908, "c": 8.133, "beta": 126.14}, "sites": [["Rb", "8f", 0.1733, 0.0133, 0.2303], ["Pu", "4e", 0, 0.5364, 0.25], ["F", "4e", 0, 0.8489, 0.25], ["F", "8f", 0.0745, 0.3747, 0.0663], ["F", "8f", 0.1093, 0.2928, 0.4281], ["F", "8f", 0.1707, 0.3811, 0.8589]], "relaxed_in": "r²SCAN", "starting_structure": "a calculated one from the Alexandria database"}, "ground_state": {"method": "r²SCAN", "program": "dft", "energy_above_hull_meV_per_atom": 5, "band_gap_eV": 1.41, "band_gap_with_spin_orbit_eV": 1.15, "magnetic_order": "ferromagnetic", "kind_of_order_is_decided_in_this_method": false}, "notes_on_the_results": {"notes": ["Both edges belong to the majority spin.", "HSE06 with spin–orbit coupling isn't set up here for magnets. The change that the coupling makes in r²SCAN would leave a gap of 2.98 eV, but what it does to this partly filled shell there needn't hold in HSE06.", "The remaining notes are on the crystal's structure and ground state.", "The crystal's relaxation moved far from the starting structure.", "The ground state's moments on plutonium are the spins alone, without the orbital moments that spin–orbit coupling brings. The real moments on plutonium, and their order, may be quite different, or they may vanish.", "The magnetic order is undecided, since the lowest states are too close to rank with confidence."]}, "run_times": {"this_property": ["HSE06 single point with band energies, 2 runs (20 atoms, 3×3×3 k-mesh, bands at 6 k-points, spin-polarised): 5.7 to 6.8 min each on 16 vCPUs (AMD EPYC).", "PBEsol+U single point, 2 runs (20 atoms, 12 k-points, spin-polarised): 15 to 21 s each on 4 vCPUs (AMD EPYC).", "PBEsol+U search for the lowest filling of the orbitals (20 atoms, 12 k-points, spin-polarised, light settings): 65 s on 4 vCPUs (AMD EPYC).", "Together these used 3.4 vCPU-hours."]}}